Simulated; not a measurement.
{"formula": "Li2PbCl4", "space_group": "I-42d", "property": "refractive index and optical absorption", "method": {"name": "r²SCAN with spin–orbit coupling, by independent particles, with the shift that would give HSE06's gap without the coupling, and without excitons, local fields or phonons", "program": "dft", "known_error": "In our tests it missed 15 measured gaps of compounds of Tl, Pb or Bi by 0.4 eV on average, mostly too low, and eight refractive indices were 4% too high."}, "notes": ["Each transition is smeared by 0.1 eV, which limits how well an onset is placed.", "In our tests on five halides of Tl or Pb, HSE06's gap with the coupling was 0.4 to 1.0 eV narrower than the measured one.", "The remaining notes are on the crystal's structure and ground state.", "Without spin–orbit coupling, the gap in r²SCAN of a halide of Tl or Pb is typically about 10% too narrow.", "With spin–orbit coupling a gap in r²SCAN is usually too narrow, so it needn't be nearer the real one than the gap without."], "structure": {"cell": {"a": 9.168, "c": 7.803}, "sites": [["Li", "8d", 0.4342, 0.25, 0.125], ["Pb", "4a", 0, 0, 0], ["Cl", "16e", 0.0274, 0.6954, 0.9098]], "relaxed_in": "r²SCAN", "starting_structure": "a calculated one from the Alexandria database"}, "values": {"refractive_index_at_long_wavelengths": 1.9, "electronic_permittivity": 3.6, "refractive_index_at_589_nm": 1.96, "refractive_index_at_589_nm_by_polarisation": {"across c": 1.98, "along c": 1.91}, "birefringence_at_long_wavelengths": 0.056, "birefringence_at_589_nm": 0.066, "abbe_number": 21, "onset_of_direct_absorption_at_1_per_μm_eV": 4.33, "onset_above_band_gap_eV": 0.48, "onset_of_direct_absorption_at_10_per_μm_eV": 4.42, "direct_absorption_at_589_nm_per_μm": 0, "efficiency_of_an_ideal_solar_cell_0.5_μm_thick_by_direct_absorption_percent": 0.0}, "ground_state": {"method": "r²SCAN", "program": "dft", "energy_above_hull_meV_per_atom": 38, "magnetic_order": "none"}, "notes_on_the_results": {"notes": ["Every transition is moved up by 0.63 eV, which without the coupling would make the least direct gap 4.91 eV, as in HSE06. The coupling narrows r²SCAN's least direct gap by 0.58 eV, to 3.70 eV, which the shift makes 4.33 eV. It narrows r²SCAN's band gap by 0.45 eV, and the same change turns the 4.29 eV in HSE06 into 3.84 eV.", "The polarisations' onsets lie close together: their spread, from where one reaches 1 per μm to where all do, is 0.03 eV.", "Up to 11 eV, the mean ε₂, smoothed by 0.1 eV, has peaks of 2.8 at 4.7 eV and 4.2 at 6.8 eV.", "Without the coupling, by the same functional and shift, absorption would reach 1 per μm at 4.91 eV, which is 0.62 eV above its band gap of 4.29 eV; the index at 589 nm would be 1.92; the Abbe number would be 26.4; a film's efficiency would be 0.0%."]}, "run_times": {"this_property": ["HSE06 single point with band energies (14 atoms, 3×3×3 k-mesh, bands at 6 k-points): 23 s on 16 vCPUs (Intel Xeon).", "r²SCAN+SOC single point with band energies (14 atoms, 3×3×3 k-mesh, with a search for the band edges over many further k-points): 7 s on 16 vCPUs (Intel Xeon).", "r²SCAN+SOC single point with independent-particle optics (14 atoms, 4×4×4 k-mesh, 16×16×16 k-mesh for the optics, 218 bands): 8.6 min on 16 vCPUs (Intel Xeon).", "r²SCAN single point with independent-particle optics (14 atoms, 4×4×4 k-mesh, 16×16×16 k-mesh for the optics, 109 bands): 2.1 min on 16 vCPUs (Intel Xeon).", "r²SCAN single point with independent-particle optics (14 atoms, 45 k-points, 109 bands, k·p interpolation between the k-points): 44 s on 4 vCPUs (Intel Xeon).", "Together these used 3.0 vCPU-hours."]}}